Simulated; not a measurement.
{"formula": "Ba3Ta4O12", "space_group": "Im-3m", "property": "surface energy and work function", "of": {"face": "(3 1 0)", "terminations": ["BaTa2O2, with 4 O at 0.63 Å beneath it as cut", "4 O, with Ba2Ta2O2 at 0.65 Å beneath it as cut"]}, "method": {"name": "r²SCAN on a slab", "program": "dft", "known_error": "In our r²SCAN tests, work functions were 0.2 eV too low on average and up to 0.7 (37 faces of 16 crystals), and five elements' mean surface energies within 21% of measurement; compounds' are untested."}, "notes": ["The surface stress is rough: in our test on one face of a metal, it went from 0.8 to 1.9 N/m with the mesh and the thickness.", "The cut breaks 20.3 Ba–O (2.82 to 2.86 Å) and 7.7 Ta–O (2.02 Å) bonds per nm², for the two new faces together.", "The slab's two sides differ, so its energy and stress are their means, and any pair of numbers is in the order of the terminations.", "The slab is bare and stoichiometric. A learned potential (PET-OMat) chose its cut and starting positions, from which r²SCAN relaxed it, with its middle held. A reconstruction may have been missed, and no other thickness was tried.", "The values leave out spin–orbit coupling."], "caution": "Some of these results are doubtful; see the notes after them.", "structure": {"cell": {"a": 8.09}, "sites": [["Ba", "6b", 0, 0.5, 0.5], ["Ta", "8c", 0.25, 0.25, 0.25], ["O", "24h", 0, 0.2538, 0.2538]], "relaxed_in": "r²SCAN", "starting_structure": "a calculated one from the Alexandria database", "slab": {"atoms": 76, "thickness_A": 10.2, "surface_cell": {"a": 8.09, "b": 13.42, "gamma": 107.5}}}, "values": {"mean_surface_energy_J_per_m2": 1.26, "work_function_eV": [2.26, 3.34], "mean_tensile_surface_stress_averaged_over_directions_N_per_m": 2.1, "outer_atoms_move_out_from_slab_middle_A": [{"O": -0.24, "Ta": -0.36, "Ba": -0.1}, {"O": {"least": -0.17, "greatest": 0.23}}]}, "ground_state": {"method": "r²SCAN", "program": "dft", "energy_above_hull_meV_per_atom": 26, "magnetic_order": "none"}, "notes_on_the_results": {"notes": ["Relaxing moves O atoms by up to 1.1 Å, so the values are of a face that has rearranged, and may no longer end as it was cut.", "Another cut of this face gives 1.29 J/m², as the mean of its two sides."]}, "run_times": {"this_property": ["The learned potential PET-OMat, first guess at the structure, which DFT may not use (19 atoms): 8 s on 4 vCPUs (AMD EPYC).", "The learned potential PET-OMat, screening and relaxations of candidate slabs, 4 runs: from 65 s (at most 112 atoms, 1 face) to 3.4 min (at most 200 atoms, 2 faces) on 16 vCPUs (AMD EPYC), summing to 8.9 min.", "r²SCAN relaxation in a fixed cell, 2 runs (cell with vacuum): 55 s (57 atoms, 25 k-points, 5 steps) and 2.7 min (76 atoms, 15 k-points, 8 steps) on 16 vCPUs (AMD EPYC).", "r²SCAN single point, 2 runs: 24 s (19 atoms, 833 k-points) and 25 s (57 atoms, 49 k-points, cell with vacuum) on 16 vCPUs (AMD EPYC).", "r²SCAN single point (76 atoms, 35 k-points, cell with vacuum): 9 s on one H100 GPU.", "r²SCAN single point (19 atoms, 910 k-points): 3.6 min on 4 vCPUs (Intel Xeon Platinum 8488C).", "r²SCAN relaxation in a fixed cell, 2 runs (cell with vacuum): 1.7 min (38 atoms, 36 k-points, 8 steps) and 3.5 min (76 atoms, 15 k-points, 7 steps) on 16 vCPUs (Intel Xeon).", "r²SCAN single point, 4 runs: from 20 s (19 atoms, 768 k-points) to 4.1 min (76 atoms, 49 k-points, cell with vacuum) on 16 vCPUs, summing to 8.6 min.", "r²SCAN single point with band energies (38 atoms, 64 k-points, bands at 20 k-points, cell with vacuum): 59 s on 16 vCPUs (AMD EPYC).", "Together these used 7.7 vCPU-hours and 9 s of an H100.", "These runs were for 4 cuts of its faces together."]}}